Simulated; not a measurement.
{"formula": "KSnPS4", "space_group": "P2_1/c", "property": "point defect", "of": {"defect": "N on S's site", "site": ["S", "4e", 0.127, 0.0833, 0.9276]}, "method": {"name": "r²SCAN supercell at one k-point, searched from several starting structures in PBEsol, corrected for its size, and set against HSE06's band edges", "program": "VASP 6.6.1, with our DFT code for the band edges and the permittivity, and pydefect 0.10.1 for the correction", "known_error": "Twenty-four acceptors' levels were 0.26 eV from measured ones on average, and mostly too deep, and localised holes were up to 0.8 eV too deep; formation energies were 0.5 eV off for Schottky and Frenkel pairs, nearly all in halides, and a like calculation of neutral oxygen vacancies was 0.8 eV off."}, "notes": ["N₂ is taken as no richer than at 1000 K and 1 bar, and all else is at 0 K.", "The remaining notes are on the crystal's structure and ground state.", "The gap in r²SCAN is typically 20 to 30% too narrow, by our tests."], "caution": "Some of these results are doubtful; see the notes after them.", "structure": {"cell": {"a": 6.928, "b": 12.227, "c": 11.417, "beta": 128.96}, "sites": [["K", "4e", 0.1074, 0.1049, 0.3716], ["Sn", "4e", 0.299, 0.6285, 0.6148], ["P", "4e", 0.3437, 0.1621, 0.1336], ["S", "4e", 0.1293, 0.2354, 0.6458], ["S", "4e", 0.127, 0.0833, 0.9276], ["S", "4e", 0.3886, 0.75, 0.8494], ["S", "4e", 0.4911, 0.5466, 0.1963]], "relaxed_in": "r²SCAN", "starting_structure": "a measured one from the Crystallography Open Database"}, "values": {"host_band_gap_eV": 2.56, "stable_charges": [1, 0, -1], "transition_levels": [{"charges": "+1/0", "above_valence_band_eV": null, "below_conduction_band_eV": null}, {"charges": "0/-1", "above_valence_band_eV": 0.84, "below_conduction_band_eV": 1.72, "kind": "hole localised at the defect"}], "formation_energy_with_fermi_level_at_valence_band_top_eV": {"+1": 1.62, "0": 1.93, "-1": 2.77}, "formation_energy_with_fermi_level_in_mid_gap_eV": 1.5, "growth_for_these_energies": {"favours_the_defect": "most", "chemical_potentials_from_elements_at_0_K_eV": {"N": -1.03, "S": -0.56}, "in_equilibrium_with": ["N₂ gas at 1000 K and 1 bar", "elemental P", "solid K₄P₂S₆ from the Materials Project", "solid SnS from the Materials Project"]}, "unpaired_electrons": {"+1": 0, "0": 1, "-1": 0}}, "ground_state": {"method": "r²SCAN", "program": "our DFT code", "energy_above_hull_meV_per_atom": 0, "magnetic_order": "none"}, "notes_on_the_results": {"notes": ["Charges from +1 to −1 were calculated, in a supercell of 56 atoms whose images lie 11.1 Å apart. There, at one mean-value k-point, away from Γ, VASP relaxed eleven defect structures with PBEsol, and then, with r²SCAN, the best at each charge that the defect held. A relaxation stops, often at its first step in the second functional, once it is predicted to gain under 4 meV more in the first or 8 meV in the second, and that gain is counted. One that runs out of steps may have up to 50 meV left. The size correction (after Kumagai and Oba) uses a static permittivity of 7 to 31 by axis. Of three sites it is on the one that is lowest at a charge of −1, by 0.13 and 0.14 eV in PBEsol. Its other charges were started only there, and on another site its levels may differ. Of the four sites that S has, only three were calculated.", "Aligned by the mean electrostatic potential, HSE06's valence-band top lies 0.25 eV below r²SCAN's, and its conduction-band bottom 0.19 eV above r²SCAN's, whose gap is 2.12 eV with the supercell's settings. These values leave out spin–orbit coupling, which narrows the ground state's gap by 0.02 eV. Unless it is said below, a deep level stays put while those edges move, so its depth changes by that edge's shift.", "The level (+1/0) isn't settled, since if the localised hole comes out too deep, it comes out too near the valence band. The crossing (+1/−1) doesn't depend on that, and lies 0.58 eV above the valence-band top. At the level (0/−1) the hole is localised on a single Sn (one with 1 N and 3 S neighbours). Its energy is taken from the orbital that it empties, in the distorted cell with that orbital filled, since r²SCAN would spread it out, and moves with the valence-band top from r²SCAN to HSE06. In our tests holes that spread this far over their neighbours came out 0.2 to 0.3 eV too deep in a cell of the usual size.", "At a charge of −1, it has 1 P at 1.61 Å and 1 Sn at 2.22 Å, where S had 1 P at 2.07 Å and 1 Sn at 2.73 Å, and lies 0.6 Å off the site. At a charge of +1, it has 1 P at 1.63 Å and 1 Sn at 2.08 Å, where S had 1 P at 2.07 Å and 1 Sn at 2.73 Å, and lies 0.4 Å off the site, and one Sn atom has moved 0.9 Å towards the defect's site. At a charge of 0 the defect has the localised hole. 42% of its orbital is on one Sn, with 36% in all on three S nearby. The Sn's bond to N, of 2.22 Å, shortens by 0.08 Å, and its 3 bonds to S, of 2.74 to 3.04 Å, shorten by between 0.12 and 0.32 Å. The Sn moves 0.24 Å relative to those neighbours.", "The following capture's numbers are only for information, and aren't settled, since the carrier is loosely trapped, and in GaN such a one's emission came out 0.8 eV too low. At a charge of 0 the defect can capture an electron from the conduction-band bottom, which frees 1.72 eV. The atoms then move, by 5.3 amu^½ Å in mass-weighted distance, and give 0.82 eV to phonons, so the emission peaks at 0.89 eV. Of that relaxation, 0.26 eV is the correction for the cell's size, mostly for the ions' polarisation beyond it. The motion and its forces are only those within the cell. By the forces that set off that motion, the phonons' mean energy is 34 meV, and so the Huang–Rhys factor is 24. That makes the band 0.40 eV wide at half its height in the cold, and 0.52 eV at 300 K. The two states' parabolas cross 0.24 eV up, which is the classical barrier to capture without light. Any error in HSE06's gap passes into these energies.", "By this method a hole also traps itself in the perfect crystal, by 0.36 eV, so no more than the rest of its depth binds it to the defect.", "These numbers aren't settled, and are only for information. Counted from the valence-band top, the runs put the level (+1/0) at 0.31 eV.", "The charge 0 is stable by only 0.27 eV, which is within this method's error, so it may not be stable at all. Only the nearest neighbours are listed, so longer bonds may be left out. HSE06 often makes so wide a gap too narrow, by a few tenths of an eV or, in the widest, by over 2 eV, so levels may lie further from one edge or both than is given, and one just inside the true gap may be missed. The edges' error also passes into the formation energies of charged states, and of those with a shallow or localised carrier.", "The remaining notes are on the crystal's structure and ground state.", "Its volume ends 8% larger than in the measured structure from which it began, which is beyond the usual error."]}, "run_times": {"this_property": ["Our DFT code, r²SCAN single point (28 atoms, 12 k-points): 18 s on 4 vCPUs (Intel Xeon 6975P-C).", "Our DFT code, HSE06 single point with band energies (28 atoms, 12 k-points, bands at 1 k-point): 3.4 min on 32 vCPUs (Intel Xeon).", "Our DFT code, r²SCAN single point with band energies (28 atoms, 45 k-points, bands at 4 k-points): 25 s on 4 vCPUs (AMD EPYC 9R45).", "Our DFT code, r²SCAN DFPT Γ-point phonons, permittivity and Born charges with their ground state (28 atoms, 24 k-points, further k-points of its own for the field's response): 8 s on one H100 GPU.", "Our DFT code, r²SCAN DFPT Γ-point phonons with their ground state (28 atoms, 84 k-points): 4.1 min on 16 vCPUs (AMD EPYC).", "pydefect, finite-size charge corrections, 17 runs: 2 to 3 s each on 4 vCPUs, summing to 43 s.", "Its runs, timed or not, include those on the perfect crystal, and any on an element, but not those behind its hull of competing phases."]}}